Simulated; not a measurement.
{"formula": "VCr2Ga", "space_group": "Ama2", "property": "lattice thermal conductivity", "of": {"temperature_K": 600}, "method": {"name": "the phonons' Boltzmann equation with three-phonon, four-phonon and isotope scattering but none by electrons or spins, and wave-like tunnelling between branches, on forces from r²SCAN", "program": "The DFT code, phono3py 4.13 and FourPhonon 1.3, with our own scripts for the force constants", "known_error": "In our test on six metals, against the lattice's part in published calculations that have the electrons' scattering, three came within 15% and three were about 2 to 4 times too high, and four carbides and nitrides that we checked for their high values were 4 to 9 times too high."}, "notes": ["The crystal is taken as perfectly ordered, and any mixing of its elements on one kind of site, as in a solid solution, would usually lower the conductivity, and greatly if their masses differ widely.", "The conductivity is a mean over directions, for the perfect lattice as it is at 0 K, whether or not that survives to this temperature.", "The force constants were fitted to the forces in 178 randomly displaced supercells, without the long-range forces of Born charges, which need a gap.", "In r²SCAN the crystal has no gap, or one of under 0.1 eV. Heat that electrons carry, which is most of a good metal's, is left out, and so is their scattering of phonons. In our test, InAs, InSb and black phosphorus, whose calculated gaps are under 0.1 eV, came within 13% of their measured conductivities. Cu, TiC and θ-TaN came within 15% of the lattice's part in published calculations that have that scattering, but W was 4 times as high. Al was about 2 to 3.5 times as high as published even without it. TiN, HfN, TaC and NbC, which were checked for their high values, were 4 to 9 times as high as published lattice parts.", "The strongest bonds set the cubic forces' share, which says little of a loosely held atom.", "The carriers' medians are weighted by the heat that each mode carries, and that of the free path needn't be the product of the other two. These medians follow whichever modes still carry the heat, so more scattering can raise them.", "Branches are counted from the lowest at each wavevector.", "The phonons' mesh has 1,078 wavevectors, and a listed mode's share of the heat is that of all its equivalent wavevectors together. The modes nearest Γ also stand for the longer waves that the mesh misses, so their shares, and those of the lowest frequencies, depend on the mesh.", "Tunnelling between branches is in the conductivity, and is left out of the shares of the heat and of the medians.", "An element's sites are numbered in the order in which the structure lists them.", "The heat capacity and the diffusivity too are the vibrations' alone.", "The supercells' electrons are smeared by 0.2 eV, which weakens any anomaly that comes from the Fermi surface.", "Wavevectors q are in the reciprocal axes of the conventional cell.", "The remaining notes are on the crystal's structure and ground state.", "r²SCAN puts the magnetic metals Cr, Fe and Co too low in energy beside many of their compounds, so one that has been made can seem unstable, most of all where that element is among its competing phases.", "r²SCAN can give a metal moments that are too large, or that the real one lacks, and can choose the wrong order.", "r²SCAN's large moments on Cr made several metals' volumes over 5% too large in our tests."], "caution": "Some of these results are doubtful; see the notes after them.", "structure": {"cell": {"a": 4.832, "b": 6.831, "c": 6.81}, "sites": [["V", "4b", 0.25, 0.1248, 0], ["Cr", "4a", 0, 0, 0.3772], ["Cr", "4b", 0.25, 0.3699, 0.2592], ["Ga", "4b", 0.25, 0.2459, 0.6293]], "relaxed_in": "r²SCAN", "starting_structure": "a calculated one from the Open Quantum Materials Database"}, "values": {"conductivity_W_per_m_K": 8.3, "conductivity_by_axis_W_per_m_K": {"a": 9.2, "b": 7.8, "c": 7.8}, "isotopically_pure_conductivity_W_per_m_K": 8.4, "conductivity_in_100_nm_grains_W_per_m_K": 6.9, "conductivity_by_axis_within_one_100_nm_grain_W_per_m_K": {"a": 7.8, "b": 6.5, "c": 6.5}, "frequency_below_which_heat_is_carried_in_100_nm_grains_cm-1": {"50%": 126, "90%": 208}, "percent_of_heat_by_the_lowest_three_branches_in_100_nm_grains": 57, "lattice_thermal_diffusivity_mm2_per_s": 2.9, "isochoric_heat_capacity_MJ_per_m3_K": 2.89, "heat_carriers": {"median_free_path_nm": 13, "median_speed_km_per_s": 2.8, "median_lifetime_ps": 5.5, "percent_of_heat_capacity_that_carries_half_the_heat": 4.5}, "frequency_below_which_heat_is_carried_cm-1": {"50%": 121, "90%": 203}, "percent_of_heat_by_frequency_cm-1": {"0 to 50": 11, "50 to 75": 11, "75 to 100": 14, "100 to 125": 17, "125 to 150": 18, "150 to 175": 10, "175 to 200": 7, "200 to 225": 7, "over 225": 5}, "percent_of_heat_by_branch": {"1": 18, "2": 19, "3": 24, "4": 6, "5": 9, "6": 3, "7 to 24": 21}, "modes_that_carry_the_most_heat": [{"branch": 3, "at": "q = (1/11, 1/7, 1/7)", "equivalent_wavevectors": 8, "frequency_cm-1": 65, "speed_km_per_s": 5.4, "lifetime_ps": 8.2, "percent_of_heat": 1.2}, {"branch": 3, "at": "q = (0, 1/7, 0)", "equivalent_wavevectors": 2, "frequency_cm-1": 42, "speed_km_per_s": 5.9, "lifetime_ps": 20, "percent_of_heat": 1.1}, {"branch": 3, "at": "q = (1/11, 1/7, 0)", "equivalent_wavevectors": 4, "frequency_cm-1": 54, "speed_km_per_s": 5.6, "lifetime_ps": 12, "percent_of_heat": 1.1}, {"branch": 3, "at": "q = (1/11, 0, 1/7)", "equivalent_wavevectors": 4, "frequency_cm-1": 51, "speed_km_per_s": 5.3, "lifetime_ps": 13, "percent_of_heat": 1.0}, {"branch": 3, "at": "q = (0, 0, 1/7)", "equivalent_wavevectors": 2, "frequency_cm-1": 40, "speed_km_per_s": 5.6, "lifetime_ps": 17, "percent_of_heat": 0.9}, {"branch": 3, "at": "q = (2/11, 1/7, 1/7)", "equivalent_wavevectors": 8, "frequency_cm-1": 87, "speed_km_per_s": 5.1, "lifetime_ps": 6.7, "percent_of_heat": 0.7}, {"branch": 3, "at": "q = (1/11, 0, 0)", "equivalent_wavevectors": 2, "frequency_cm-1": 35, "speed_km_per_s": 5.6, "lifetime_ps": 16, "percent_of_heat": 0.7}, {"branch": 2, "at": "q = (0, 1/7, 0)", "equivalent_wavevectors": 2, "frequency_cm-1": 26, "speed_km_per_s": 3.6, "lifetime_ps": 32, "percent_of_heat": 0.7}], "heat_capacity_weighted_anharmonic_linewidth_percent_of_frequency": 0.64, "cubic_forces_at_classical_thermal_displacements_percent_of_harmonic": 19, "four_phonon_percent_of_heat_carrying_phonons_scattering": 14, "tunnelling_percent_of_conductivity": 3}, "ground_state": {"method": "r²SCAN", "program": "dft", "energy_above_hull_meV_per_atom": 59, "magnetic_order": "ferrimagnetic", "kind_of_order_is_decided_in_this_method": false}, "notes_on_the_results": {"notes": ["The forces are those of the ferrimagnetic state that was calculated, at 0 K. Its spins then have less symmetry than the crystal, so the fit averages the force constants over their domains, and misses the harmonic forces by 12.1%. Heat that the spins carry is left out, and so is their scattering of phonons. That scattering would lower the lattice's part, above all where the spins are disordered.", "The conductivity would be 23% higher without four-phonon scattering, and 2% lower in the relaxation-time approximation.", "Our own correction for the longest sound waves, which phono3py's mesh samples poorly, gives 5% of the conductivity.", "The grains' walls are taken to scatter every phonon. The conductivity in grains includes 0.27 W/(m K) of tunnelling, which was calculated again with the walls' scattering added to the modes' widths. The values by axis within one grain include tunnelling.", "Tunnelling isn't calculated again for the mean values without four-phonon scattering and with one isotope of each element, but is held at 0.27 W/(m K).", "By the fitted force constants, the lowest optical mode at Γ is 138 cm⁻¹, moving the atoms mostly along a, with 63% of its kinetic energy on Ga, 19% on V and 18% on Cr (16% on Cr2); and the lowest mode of the waves that double the cell, at q = (0, 1/2, 1/2), is 95 cm⁻¹, moving the atoms mostly along a, with 46% of its kinetic energy on Cr (30% on Cr1 and 16% on Cr2), 39% on Ga and 15% on V. A mode can be low because its atoms are heavy, so these shares needn't show which atom is held most loosely.", "A separate calculation of its harmonic spectrum, by frozen waves, found no imaginary mode at its own wavevectors.", "The remaining notes are on the crystal's structure and ground state.", "Another structure of this formula, one built by analogy with a form of Mn₂VGa, in space group Fm-3m, lies 43 meV per atom below the crystal.", "The magnetic order is undecided, since the lowest states are too close to rank with confidence.", "In its magnetic order, a distortion strains the crystal by up to 0.6% and shifts atoms by up to 0.06 Å, which is averaged out in the structure that is given."]}, "run_times": {"this_property": ["Drawing of randomly displaced supercells: 1 s on 4 vCPUs (AMD EPYC).", "r²SCAN single point, 182 runs (spin-polarised): from 26 s (24 atoms, 48 k-points) to 2.3 min (40 atoms, 98 k-points) on 16 vCPUs, summing to 3.2 h.", "phono3py and FourPhonon, phonon Boltzmann transport with three-phonon scattering and randomly sampled four-phonon processes, after a fit of force constants to given forces (8 atoms, 1,078 three-phonon q-points): 2.6 min on 16 vCPUs (AMD EPYC).", "Together these used 52 vCPU-hours."]}}